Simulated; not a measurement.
{"formula": "K2Hf2O5", "space_group": "Pnna", "property": "electric field gradients and quadrupole couplings", "method": {"name": "r²SCAN", "program": "dft", "known_error": "In our tests on 74 crystals, 83 quadrupole couplings of various elements lay typically 10% from the measured ones, and within 25% four times in five, though small ones can be far off."}, "notes": ["The gradients are for atoms at rest. Vzz is the tensor's principal value of largest size. A coupling is the size of eQVzz/h, for the isotope's tabulated quadrupole moment Q (Stone, IAEA, INDC(NDS)-0833, 2021). A site's number counts its element's sites in the structure's order.", "Spin–orbit coupling is left out, which can move the gradients at and beside Hf. In our tests it moved some heavy elements' by next to nothing, and Bi's in Bi₂Se₃ by over half.", "The remaining notes are on the crystal's structure and ground state.", "The gap in r²SCAN is typically 20 to 30% too narrow, by our tests."], "caution": "Some of these results are doubtful; see the notes after them.", "values": {"sites": {"K": {"Vzz_1e21_V_per_m2": -4.6, "asymmetry": 0.03, "Vzz_axis": "at 20° to its shortest bond (to O)", "isotope": "39K", "quadrupole_coupling_size_MHz": 6.7, "highest_NQR_line_MHz": 3.35}, "Hf": {"Vzz_1e21_V_per_m2": -10.7, "asymmetry": 0.34, "isotope": "177Hf", "quadrupole_coupling_size_MHz": 869, "highest_NQR_line_MHz": 184}, "O1": {"Vzz_1e21_V_per_m2": 0.58, "asymmetry": 0.43, "isotope": "17O", "quadrupole_coupling_size_MHz": 0.36, "highest_NQR_line_MHz": 0.105}, "O2": {"Vzz_1e21_V_per_m2": 1.32, "asymmetry": 0.87, "isotope": "17O", "quadrupole_coupling_size_MHz": 0.816, "highest_NQR_line_MHz": 0.221}, "O3": {"Vzz_1e21_V_per_m2": -0.87, "asymmetry": 0.8, "isotope": "17O", "quadrupole_coupling_size_MHz": 0.536, "highest_NQR_line_MHz": 0.147}, "O4": {"Vzz_1e21_V_per_m2": -2.63, "asymmetry": 0.42, "isotope": "17O", "quadrupole_coupling_size_MHz": 1.63, "highest_NQR_line_MHz": 0.473}}}, "structure": {"cell": {"a": 5.812, "b": 10.7, "c": 8.692}, "sites": [["K", "8e", 0.0678, 0.1668, 0.0751], ["Hf", "8e", 0.0324, 0.0763, 0.6598], ["O", "4c", 0.25, 0, 0.2456], ["O", "4c", 0.25, 0, 0.8245], ["O", "4d", 0.4932, 0.25, 0.25], ["O", "8e", 0.1276, 0.6066, 0.9493]], "relaxed_in": "r²SCAN", "starting_structure": "a calculated one from the Materials Project"}, "ground_state": {"method": "r²SCAN", "program": "dft", "energy_above_hull_meV_per_atom": 5, "magnetic_order": "none"}, "notes_on_the_results": {"notes": ["Among the atoms of K, Vzz lies along 4 different directions.", "Where the asymmetry is near 1, Vzz's sign and axis say little."]}, "run_times": {"this_property": ["r²SCAN single point with electric field gradients (36 atoms, 80 k-points): 16 s on 16 vCPUs (AMD EPYC)."]}}